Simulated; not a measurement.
{"reaction": "TaF4(NEt2) → TaF4(NHEt) + C2H4", "what": "Loss of an alkene from NEt2 in (diethylamido)tetrafluorotantalum, in the gas", "ligands": {"NEt2": "diethylamido", "NHEt": "ethylamido"}, "about": "Each species is calculated as one uncharged molecule in vacuum, in its lowest form found, whatever its form in a real solid, liquid or vapour. Molecules are chosen to fill series, and some have never been made.", "series": ["Loss of an alkene from X in TaF4X, in the gas", "Loss of an alkene from NEt2 in Ta(NEt2)Z4, in the gas"], "method": {"program": "The DFT code, in Gaussian basis sets, with all electrons and scalar relativity (X2C).", "structures": "Shapes, conformers and spins were searched with the learned potential OrbMol-v2. The lowest few of each spin were then relaxed in PBE0-D3(BJ), which also gave the harmonic vibrations. That used x2c-TZVPPall on C and H, and the energies' basis on other atoms.", "energies": "Single points on those structures, each with a search for lower electronic states, in x2c-TZVPPall (quadruple zeta from K on) with added diffuse functions, and with no counterpoise correction. Open shells are unrestricted, and so is a singlet where that lowers it. Each species has the spin that is lowest in ωB97M-V, which is the main method. ωB97M(2) is a double hybrid.", "CCSD(T)": "On restricted Hartree–Fock orbitals, in x2c-TZVPPall, plus MP2's change on going to x2c-QZVPPall with added diffuse functions. Hf to Hg instead have cc-pwCVTZ-PP and cc-pwCVQZ-PP, with core potentials. The valence is correlated, with any shells just under it, and the rest is frozen. It isn't extrapolated to a complete basis.", "thermal_terms": "An ideal gas at 1 bar, of rigid rotors with PBE0-D3(BJ)'s unscaled harmonic vibrations. The entropy of modes under about 100 cm⁻¹ is damped by Grimme's formula. Only one conformer counts, so entropies and free energies of floppy molecules are rough. All the methods share these terms, and the spin–orbit shift.", "charges_and_bond_orders": "Intrinsic charges and spin populations come from the DFT code's own form of intrinsic atomic orbitals, and bond orders are Wiberg–Mayer indices in similar orbitals.", "spin_orbit_coupling": "Its shift is that of self-consistent two-component PBE0, in a triple-zeta basis with spin–orbit core potentials on heavy atoms. A light degenerate radical has its first-order lowering instead, and a free F, Cl or Br atom has its hydride's shift plus that lowering (an atom's from the DFT code's built-in PBE atom)."}, "check_against_measurements": "This kind of step is unchecked, as the check had no such case. On 16 measured enthalpies of reductive elimination (of H2, CH4, SiH4 or a halogen, mostly from groups 13 and 14), ωB97M-V is off by a mean of 11 kJ/mol (3.7%), and passes the marks that were set beforehand.", "check_of_the_search": "Of 139 random reactions that were searched again, with 2.5 times the effort and other random starts, 0 of 263 species and 2 of 32 saddles came out over 4 kJ/mol lower. The largest fall in a barrier was 41 kJ/mol (13%). The reaction enthalpies moved by a mean of 0.1 kJ/mol (0.04%). That leaves out 1 whose repeat hadn't ended.", "products_less_reactants": {"enthalpy_at_298_K_kJ_per_mol": {"ωB97M-V": 74.6, "PBE0-D3(BJ)": 88.9, "r²SCAN-D4": 81.1, "ωB97M(2)": 79.5, "CCSD(T)": 73.4}, "agreement": "The 5 values agree on its sign. They span 15 kJ/mol, or 21% of ωB97M-V's.", "its_parts_kJ_per_mol": {"ωB97M-V electronic energy": 85.2, "spin–orbit shift": 0.3, "PBE0-D3(BJ) zero-point energy": -13.4, "heating to 298 K": 2.6}, "PBE0-D3(BJ)_entropy_at_298_K_J_per_mol_K": 170, "ωB97M-V_Gibbs_energy_at_1_bar_kJ_per_mol": {"298 K": 24, "500 K": -12, "700 K": -48}, "D3(BJ)_dispersion's_part_of_PBE0's_value_kJ_per_mol": 14.5}, "barrier": {"path": "One step, in the reactant's spin, in which a hydrogen moves from the alkyl group's second carbon to the ligand's donor atom, whose bond to that group breaks. No other mechanism was searched, and one may be faster.", "search": "It's the lowest found in 32 tries with the learned potential OrbMol-v2, refined in PBE0-D3(BJ). It was followed downhill to both sides in PBE0-D3(BJ) too.", "check_against_measurements": "This kind of step is unchecked, as the check had no such case. A check on 9 measured activation energies (of β-hydride elimination from alkyls of B, Al and Ga, and of the decay of SiH4, Si2H6 and GeH4) missed its marks, as only 5 gave a saddle in PBE0. With ωB97M-V added for such saddles, 9 of the same cases give one, and ωB97M-V is off by a mean of 10 kJ/mol (6.3%), and most on Si2H6, whose saddle lies under its products. Its changes between like molecules are 83% off, and too few are clear for a verdict.", "from_the_separate_reactants_to_the_saddle_without_tunnelling": {"enthalpy_at_298_K_kJ_per_mol": {"ωB97M-V": 290.4, "PBE0-D3(BJ)": 284.9, "r²SCAN-D4": 268.5, "ωB97M(2)": 288.6, "CCSD(T)": 289.6}, "agreement": "The 5 values agree on its sign. They span 22 kJ/mol, or 8% of ωB97M-V's.", "its_parts_kJ_per_mol": {"ωB97M-V electronic energy": 312.2, "spin–orbit shift": 0.1, "PBE0-D3(BJ) zero-point energy": -22.8, "heating to 298 K": 0.9}, "PBE0-D3(BJ)_entropy_at_298_K_J_per_mol_K": 11, "ωB97M-V_Gibbs_energy_at_1_bar_kJ_per_mol": {"298 K": 287, "500 K": 284, "700 K": 281}, "D3(BJ)_dispersion's_part_of_PBE0's_value_kJ_per_mol": -1.0}, "saddle_in_PBE0-D3(BJ)": {"imaginary_wavenumber_cm⁻¹": 1408, "breaking": [{"bond": "C–H", "length_Å": 1.258, "order": 0.5}, {"bond": "N–C", "length_Å": 2.335, "order": 0.27}], "forming": [{"bond": "N–H", "length_Å": 1.608, "order": 0.2}], "moving_hydrogen's_intrinsic_charge_e": 0.32, "centre's_intrinsic_charge_e": 1.99, "atoms_Å": "Ta 0.000 0.000 0.000; F -0.045 -1.882 -0.033; F -1.912 -0.057 0.138; F 1.800 -0.131 0.554; F -0.138 1.511 1.141; C -2.452 1.369 -2.498; C -1.631 2.242 -1.792; N 0.083 0.657 -1.729; C 0.907 0.893 -2.881; C 1.581 -0.375 -3.377; H -3.268 0.887 -1.976; H -1.438 0.666 -2.252; H -2.517 1.461 -3.575; H -1.698 2.331 -0.715; H -0.937 2.903 -2.295; H 0.295 1.315 -3.694; H 1.669 1.644 -2.642; H 2.180 -0.166 -4.265; H 0.837 -1.132 -3.629; H 2.236 -0.785 -2.607"}}, "rates": {"method": "Transition-state theory for this one path, with no tunnelling or recrossing. It's capped where the step or its reverse would outrun the collisions of hard spheres 5 Å across. It's the forward rate alone, in the high-pressure limit, so a small molecule at a reactor's pressure can be far slower, and a surface far faster. The rates aren't checked against measurements, and an error of 10 kJ/mol changes one 8-fold at 300 °C. The methods share their entropies, whose error can be tenfold too, and isn't in the spread.", "200 °C": {"log10_of_the_rate_per_s": {"ωB97M-V": -18.4, "PBE0-D3(BJ)": -17.8, "r²SCAN-D4": -16.0, "ωB97M(2)": -18.2, "CCSD(T)": -18.4}, "spread_across_methods_in_powers_of_ten": 2.4, "in_ωB97M-V": {"set_by": "the saddle", "ΔH_kJ_per_mol": 291, "log10_of_the_prefactor_of_exp(−ΔH/RT)_per_s": 13.7}}, "300 °C": {"log10_of_the_rate_per_s": {"ωB97M-V": -12.7, "PBE0-D3(BJ)": -12.2, "r²SCAN-D4": -10.7, "ωB97M(2)": -12.6, "CCSD(T)": -12.7}, "spread_across_methods_in_powers_of_ten": 2.0, "in_ωB97M-V": {"set_by": "the saddle", "ΔH_kJ_per_mol": 292, "log10_of_the_prefactor_of_exp(−ΔH/RT)_per_s": 13.9}}, "400 °C": {"log10_of_the_rate_per_s": {"ωB97M-V": -8.7, "PBE0-D3(BJ)": -8.3, "r²SCAN-D4": -7.0, "ωB97M(2)": -8.6, "CCSD(T)": -8.7}, "spread_across_methods_in_powers_of_ten": 1.7, "in_ωB97M-V": {"set_by": "the saddle", "ΔH_kJ_per_mol": 292, "log10_of_the_prefactor_of_exp(−ΔH/RT)_per_s": 14.0}}}, "species": [{"species": "TaF4(NEt2)", "name": "(diethylamido)tetrafluorotantalum", "formula": "C4H10F4NTa", "spin": "singlet", "starts_relaxed": {"by the learned potential": 32, "by DFT, until clearly higher": 3}, "in_PBE0-D3(BJ)": {"bonds_to_the_centre": [{"ligand": "F", "count": 2, "distances_Å": {"Ta–F": 1.889}, "bond_order": 0.76, "relaxed_force_constant_N_per_m": 398, "ligand's_intrinsic_charge_e": -0.5}, {"ligand": "F", "count": 2, "distances_Å": {"Ta–F": 1.87}, "bond_order": 0.79, "relaxed_force_constant_N_per_m": 418, "ligand's_intrinsic_charge_e": -0.48}, {"ligand": "NEt2", "count": 1, "distances_Å": {"Ta–N": 1.915}, "bond_order": 1.17, "relaxed_force_constant_N_per_m": 409, "ligand's_intrinsic_charge_e": -0.11}], "angles_degrees": {"F–Ta–F": [86, 89, 136, 167], "F–Ta–N": [97, 112]}, "centre's_charge_e": {"intrinsic": 2.08, "Bader": 3.1}, "dipole_moment_D": 4.49, "highest_filled_level_eV": -7.84, "orbital_gap_eV": 6.08, "zero_point_energy_kJ_per_mol": 388.7, "entropy_at_298_K_J_per_mol_K": 487, "strongest_harmonic_infrared_bands_[cm⁻¹,km/mol]": [[632, 232], [668, 181], [693, 107], [1041, 62], [1179, 59]], "atoms_Å": "Ta 0.000 0.000 0.000; F -0.222 1.801 -0.523; F 1.578 0.493 0.873; F -0.479 -0.445 -1.752; F 0.558 -1.786 0.254; C -2.197 -2.165 2.319; C -1.457 -0.846 2.433; N -1.494 -0.066 1.196; C -2.734 0.661 0.922; C -2.854 1.942 1.726; H -1.742 -2.791 1.551; H -2.155 -2.700 3.269; H -3.248 -2.017 2.067; H -1.868 -0.234 3.240; H -0.413 -1.035 2.697; H -2.776 0.894 -0.145; H -3.578 -0.007 1.120; H -3.800 2.438 1.500; H -2.828 1.748 2.799; H -2.040 2.624 1.477"}}, {"species": "TaF4(NHEt)", "name": "(ethylamido)tetrafluorotantalum", "formula": "C2H6F4NTa", "spin": "singlet", "starts_relaxed": {"by the learned potential": 32, "by DFT, until clearly higher": 1}, "in_PBE0-D3(BJ)": {"bonds_to_the_centre": [{"ligand": "F", "count": 2, "distances_Å": {"Ta–F": 1.863}, "bond_order": 0.8, "relaxed_force_constant_N_per_m": 448, "ligand's_intrinsic_charge_e": -0.47}, {"ligand": "F", "count": 2, "distances_Å": {"Ta–F": 1.879}, "bond_order": 0.79, "relaxed_force_constant_N_per_m": 428, "ligand's_intrinsic_charge_e": -0.48}, {"ligand": "NHEt", "count": 1, "distances_Å": {"Ta–N": 1.935}, "bond_order": 1.14, "relaxed_force_constant_N_per_m": 422, "ligand's_intrinsic_charge_e": -0.18}], "angles_degrees": {"F–Ta–F": [91, 125, 176], "F–Ta–N": [88, 117, 118]}, "centre's_charge_e": {"intrinsic": 2.11, "Bader": 3.12}, "dipole_moment_D": 3.15, "highest_filled_level_eV": -8.2, "orbital_gap_eV": 6.08, "zero_point_energy_kJ_per_mol": 241.1, "entropy_at_298_K_J_per_mol_K": 438, "strongest_harmonic_infrared_bands_[cm⁻¹,km/mol]": [[556, 80], [642, 194], [654, 146], [681, 172], [1146, 132]], "atoms_Å": "Ta 0.000 0.000 0.000; F 1.628 -0.834 -0.355; F -0.538 0.623 1.672; F 0.736 1.679 -0.413; F -0.827 -1.659 0.320; C -2.742 2.040 -2.203; C -1.426 1.321 -2.428; N -1.222 0.231 -1.482; H -2.869 2.840 -2.935; H -2.775 2.479 -1.205; H -3.588 1.357 -2.302; H -0.594 2.017 -2.325; H -1.383 0.919 -3.445; H -1.890 -0.520 -1.606"}}, {"species": "C2H4", "name": "ethylene", "formula": "C2H4", "smiles": "C=C", "spin": "singlet"}], "run_times": ["search over shapes, conformers and spins, with the learned potential OrbMol-v2, 3 runs (6 to 20 atoms): 14 to 91 s each on 4 vCPUs (AMD EPYC, Intel Xeon).", "PBE0-D3(BJ) relaxations and vibrations, in the DFT code, 2 runs (14 to 20 atoms): 205 to 793 s each on 8 vCPUs (AMD EPYC).", "single points in four functionals, with PBE0's charges and bond orders, in the DFT code, 3 runs (14 to 20 atoms): 142 to 253 s each on 8 vCPUs (AMD EPYC).", "PBE0-D3(BJ) relaxations and vibrations, in the DFT code (6 atoms): 10 s on 4 vCPUs (AMD EPYC).", "single points in four functionals, with PBE0's charges and bond orders, in the DFT code (6 atoms): 17 s on 4 vCPUs (AMD EPYC).", "PBE0 single points without and with spin–orbit coupling, in the DFT code, 3 runs (14 to 20 atoms): 11 to 22 s each on 8 vCPUs (AMD EPYC).", "CCSD(T) in a triple-zeta basis, and MP2 in a quadruple-zeta one, in the DFT code, 2 runs (20 atoms): 27 to 28 s each on one H200.", "CCSD(T) in a triple-zeta basis, and MP2 in a quadruple-zeta one, in the DFT code (14 atoms): 340 s on 16 vCPUs (AMD EPYC).", "PBE0 single points without and with spin–orbit coupling, in the DFT code (6 atoms): 3 s on 4 vCPUs (AMD EPYC).", "CCSD(T) in a triple-zeta basis, and MP2 in a quadruple-zeta one, in the DFT code (6 atoms): 5 s on 4 vCPUs (AMD EPYC).", "search for the saddle point, with the learned potential OrbMol-v2 (20 atoms): 790 s on 4 vCPUs (AMD EPYC).", "PBE0-D3(BJ) saddle search and vibrations, in the DFT code (20 atoms): 1,500 s on 8 vCPUs (AMD EPYC)."]}